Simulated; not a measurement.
{"material": "amorphous In₇₁W₁₆Mg₁₃ oxide", "nominal_atomic_percent": {"In": 26.54, "Mg": 4.86, "O": 62.62, "W": 5.98}, "how_its_cells_were_made": "The learned potential PET-MAD-S 1.6 cooled 6 melts of about 100 atoms (starting temperature 3000 to 3500 K) at 67 to 230 K/ps, with its pressure corrected to DFT's, to 45% of their starting temperature, and then to 300 K in a few ps. VASP, in r²SCAN+rVV10 without spin, then relaxed each glass's atoms and volume at 0 K. Springs kept the hot anions from pairing. So fast a quench leaves more disorder than a real glass has, and the composition may really crystallise or unmix.", "cell": "Number 4 of 6. One cell's values scatter about the glass's.", "atoms_in_the_cell": {"In": 26, "Mg": 5, "O": 62, "W": 6}, "structure": {"method": "A learned potential's quench, last relaxed in r²SCAN+rVV10 by our DFT code.", "cubic_cell_side_angstrom": 10.936, "positions_angstrom": {"In": [[0.75, 7.32, 3.21], [5.81, 9.72, 4.15], [6.8, 7.33, 1.02], [9.8, 10.62, 9.35], [1.84, 5.0, 8.65], [5.12, 4.7, 6.44], [4.78, 4.41, 0.67], [4.55, 6.95, 9.12], [4.15, 10.2, 7.14], [2.41, 4.49, 3.52], [8.66, 10.48, 6.16], [2.16, 6.65, 0.5], [6.37, 7.56, 6.49], [2.55, 2.0, 1.16], [7.46, 5.31, 9.56], [7.01, 4.54, 3.6], [10.11, 4.75, 2.27], [0.03, 1.66, 3.73], [1.73, 9.07, 9.32], [4.49, 9.97, 10.84], [1.04, 10.11, 6.15], [8.41, 7.61, 3.89], [2.02, 1.39, 8.56], [5.52, 1.74, 4.62], [2.73, 7.17, 6.08], [4.65, 6.88, 3.53]], "Mg": [[10.24, 7.15, 10.4], [0.46, 4.2, 5.82], [10.62, 9.75, 1.66], [6.74, 9.73, 9.12], [2.69, 2.45, 6.05]], "O": [[0.17, 6.41, 1.23], [6.19, 5.98, 5.0], [6.32, 9.12, 10.89], [1.72, 0.81, 2.8], [1.32, 1.96, 10.42], [0.64, 10.7, 8.32], [0.86, 7.76, 5.29], [3.56, 5.87, 7.61], [9.19, 2.84, 3.18], [5.69, 6.18, 10.61], [2.37, 9.79, 4.54], [4.33, 2.32, 10.78], [8.62, 4.14, 8.3], [5.67, 5.53, 2.24], [3.51, 3.52, 2.12], [0.76, 5.85, 6.91], [2.46, 8.81, 7.3], [5.95, 0.61, 9.22], [9.79, 0.56, 2.19], [2.71, 6.45, 2.51], [4.65, 8.24, 5.34], [1.52, 3.28, 7.44], [9.07, 6.52, 5.69], [7.02, 3.41, 5.45], [5.42, 8.69, 8.08], [3.32, 10.62, 9.17], [10.66, 9.25, 10.65], [8.33, 9.89, 8.19], [4.28, 3.18, 5.32], [3.9, 2.47, 8.23], [5.71, 0.08, 5.95], [10.42, 0.31, 5.26], [10.23, 8.96, 6.72], [8.38, 6.68, 10.81], [0.43, 5.27, 3.9], [7.5, 0.22, 3.78], [9.7, 1.68, 9.86], [6.34, 3.64, 10.27], [8.39, 1.4, 7.16], [0.1, 4.38, 9.73], [3.15, 5.13, 10.36], [0.53, 3.14, 1.51], [4.15, 8.85, 2.57], [3.47, 5.66, 4.91], [4.47, 0.3, 3.48], [3.39, 8.16, 10.46], [1.16, 7.02, 9.54], [2.59, 0.62, 6.59], [9.97, 8.52, 3.02], [9.12, 3.75, 0.59], [1.53, 9.06, 2.07], [9.65, 6.94, 8.36], [6.26, 3.14, 7.77], [9.64, 3.48, 5.9], [8.44, 5.8, 2.88], [7.45, 0.98, 0.93], [6.59, 2.6, 2.93], [3.24, 0.02, 1.08], [6.27, 6.0, 7.86], [1.42, 2.94, 4.64], [7.54, 8.89, 5.39], [6.61, 8.11, 2.95]], "W": [[2.86, 10.16, 2.86], [5.38, 2.31, 9.25], [10.56, 3.0, 10.73], [8.2, 3.13, 6.87], [8.09, 1.37, 2.48], [10.34, 7.14, 6.75]]}}, "density": {"method": "The volume that VASP's r²SCAN+rVV10 gave after the learned potential's quench.", "known_error": "It was 4% from the measured density (root mean square) in 45 oxide glasses and dense films.", "g_per_cm3": 6.6}, "thermal_conductivity": {"method": "Calculated by the harmonic theory of Allen and Feldman, in r²SCAN+rVV10 without spin, by our plane-wave PAW DFT code. That relaxed the cell's atoms again at its volume, to 0.003 eV/Å, and found its force constants by perturbation theory, at 500 eV and Γ. They were interpolated to 4×4×4 wavevectors, with the long-ranged forces of the Born charges. A mode's diffusivity sums its couplings to the others by the heat flux, and we gave that sum's delta function a Gaussian's standard deviation of 1 meV, which is four spacings of the lower half of the modes. The modes have Bose–Einstein statistics, and the structure is frozen at every temperature. Anharmonicity, the long free paths of sound waves, any electrons' heat and a film's interfaces are left out.", "known_error": "It usually reads low, and it failed its check on films. For about 55 bulk oxide glasses at room temperature, it gave a median 0.8 of the measured value, and 0.65 to 1.1 for eight in ten. About a quarter of those were measured as diffusivities, which we multiplied by our own heat capacities. For 19 oxide and nitride films the median was 0.8 too, but that range was 0.5 to 1.6, and it predicted the changes between one laboratory's films no better than assuming none. In–Zn and In–Ga–Zn oxides read 0.45 to 0.75, and no oxide of Hf or Zr could be checked. Other temperatures are nearly unchecked, and the cold values can be much lower still, as Si₃N₄'s was at 100 K.", "at_300_k_w_per_m_k": 0.725, "along_x_y_and_z_at_300_k_w_per_m_k": [0.673, 0.762, 0.741], "by_temperature_w_per_m_k": {"100 K": 0.415, "150 K": 0.541, "200 K": 0.627, "250 K": 0.685, "300 K": 0.725, "400 K": 0.774, "500 K": 0.801, "600 K": 0.816}}, "dielectric_response": {"method": "Perturbation theory in r²SCAN+rVV10 by our DFT code, on a shifted 2×2×2 mesh, with the ions' part from the harmonic modes at Γ. One soft mode can dominate that part in a cell.", "known_error": "These weren't themselves checked against measurements. In 356 oxide cells both constants were a median 2% above those of a method in VASP, whose static constant erred by about 25% against measured oxides. That one was 1.6 to 1.8 times too high for five of nine films with much La or Zr, and only 0.4 to 0.6 of the four highest measured constants, those of Nb₂O₅, SrTa₂O₆, LaLuO₃ and a bismuth borate.", "electronic_dielectric_constant": 4.15, "static_dielectric_constant": 16.4, "mean_born_charges_e": {"In": 3.31, "Mg": 2.19, "O": -2.1, "W": 5.47}}, "notes_on_the_results": {"remarks": ["2 of the 6 melts showed Bragg peaks at first, and ended amorphous only when cooled again, faster."]}, "run_times": ["r²SCAN+rVV10 relaxation, perturbation theory with a field and Allen–Feldman sums in our DFT code (99 atoms): 578 s on 16 vCPUs (AMD EPYC)."]}